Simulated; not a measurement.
{"formula": "NiPdVSe4", "space_group": "Imma", "property": "band gap", "method": {"name": "HSE06, without phonons or spin–orbit coupling", "program": "dft", "known_error": "In our tests HSE06 left no gap in two magnets that are measured to have one of about 1 eV or more."}, "notes": ["The calculation keeps the crystal's symmetry, so it could miss a gap that needs orbitals or charges to order, or atoms to pair.", "Spin–orbit coupling, which is left out, can open a gap in a partly filled 4d or 5d shell.", "The remaining notes are on the crystal's structure and ground state.", "Without a U, r²SCAN can turn an insulating sulfide or selenide with moments into a metal, as r²SCAN did GaV₄S₈ in our tests, though most such metals had no gap in HSE06 either.", "r²SCAN can give a metal moments that are too large, or that the real one lacks, and can choose the wrong order."], "values": {"band_gap_eV": 0.0}, "structure": {"cell": {"a": 7.073, "b": 7.399, "c": 10.576}, "sites": [["Ni", "4a", 0, 0, 0], ["Pd", "4e", 0, 0.25, 0.6271], ["V", "4c", 0.25, 0.25, 0.25], ["Se", "8h", 0, 0.0126, 0.231], ["Se", "8i", 0.2252, 0.25, 0.0102]], "relaxed_in": "r²SCAN", "starting_structure": "a calculated one from the Alexandria database"}, "ground_state": {"method": "r²SCAN", "program": "dft", "energy_above_hull_meV_per_atom": 80, "band_gap_eV": 0.0, "magnetic_order": "ferromagnetic"}, "notes_on_the_results": {"notes": ["Neither spin has a gap at the Fermi level in HSE06."]}, "run_times": {"this_property": ["HSE06 single point with band energies (14 atoms, 4×4×4 k-mesh, bands at 5 k-points, spin-polarised): 4.0 min on 16 vCPUs (Intel Xeon).", "HSE06 single point with band energies (14 atoms, 4×4×4 k-mesh, bands at 5 k-points, spin-polarised): 83 s on 32 vCPUs (AMD EPYC).", "PBEsol+U single point, 6 runs (14 atoms, 2×2×2 k-mesh, spin-polarised): 12 to 23 s each on 4 vCPUs, summing to 93 s.", "PBEsol+U search for the lowest filling of the orbitals (14 atoms, 2×2×2 k-mesh, spin-polarised, light settings): 9.7 min on 4 vCPUs (Intel Xeon).", "Together these used 2.6 vCPU-hours."]}}